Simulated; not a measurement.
{"formula": "V2GeC", "space_group": "P6_3/mmc", "property": "the optical frequencies, with the atoms that move in each", "method": {"name": "lattice dynamics at Γ, starting from the crystal as relaxed in BEEF-vdW", "program": "VASP 6.6.1", "run_in": "BEEF-vdW", "as_run": ["VASP calculated the vibrations at Γ from displacements in BEEF-vdW, for the relaxed crystal."], "in_general": "The harmonic frequencies at the zone centre of the primitive cell are calculated in the ground state's own method and magnetic order, for a metal or an insulator. They leave out the longitudinal shift, anharmonicity and the rest of the zone, so they can't show that a crystal is stable. Against 15 or more crystals' measurements, r²SCAN's and HSE06's highest frequency was typically 2 or 3% off, more if soft. Our DFT code gives the force constants, or VASP the forces on displaced atoms, from which our own scripts take them. The scripts impose the crystal's symmetry and the acoustic sum rule, and find the modes."}, "notes": ["VASP calculated the vibrations at Γ from displacements in BEEF-vdW, for the relaxed crystal."], "values": {"lowest_optical_vibration_at_Γ_in_cm⁻¹": 112, "highest_vibration_at_Γ_without_the_longitudinal_shift_in_cm⁻¹": 670}, "structure": {"cell": {"a": 3.006, "c": 12.228}, "sites": [["V", "4f", "1/3", "2/3", 0.5877], ["Ge", "2c", "1/3", "2/3", 0.25], ["C", "2a", 0, 0, 0]], "relaxed_in": "BEEF-vdW", "starting_structure": "a calculated one from the Materials Project"}, "notes_on_the_results": {"notes": ["Optical vibrations at Γ in cm⁻¹, each with the element that has the largest share of its kinetic energy: 112 (×2, 97% Ge), 115 (×2, 90% V), 151 (×2, 61% Ge), 156 (91% V), 189 (89% Ge), 256 (×2, 97% V), 258 (×2, 100% V), 276 (61% Ge), 312 (100% V), 347 (89% V), 618 (91% C), 619 (90% C), 666 (×2, 90% C), 670 (×2, 90% C).", "Each element's frequency in cm⁻¹, if one of its atoms moved in every primitive cell, all in step, with the other atoms held, as a root mean square over sites and directions: V 259, Ge 157 and C 621. That leaves out the forces between an atom and its own copies, the nearest 3.0 Å away, so an atom that moved alone could be far faster. The root mean square of all the frequencies at Γ, with the three acoustic ones as zero, is 369 cm⁻¹."]}, "run_times": {"this_calculation": ["VASP, BEEF-vdW forces in one displaced cell for Γ phonons, 5 runs (8 atoms, 1,024 k-points): 2.7 to 11 min each on 16 vCPUs, summing to 32 min."]}}